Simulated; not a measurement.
{"formula": "BaFe(CO3)2", "space_group": "P-1", "property": "band gap", "method": {"name": "HSE06, without phonons or spin–orbit coupling", "program": "our DFT code", "known_error": "In our tests on 44 magnetic insulators of 3d metals, HSE06 missed the measured gap, mostly an edge of absorption, by 0.7 eV on average, and was usually too wide."}, "notes": ["Whether the gap is direct is judged in the zone of the magnetic cell, which is twice as large as the crystal's primitive cell and folds its bands.", "Excitations within a partly filled d shell can absorb light far below this gap.", "The remaining notes are on the crystal's structure and ground state.", "The crystal's structure is within 0.1 Å of space group R-3.", "r²SCAN+U can choose the wrong magnetic order, or give one to a crystal that really has none.", "With a U, an order of the d orbitals can distort a crystal far more than it really does."], "values": {"band_gap_eV": 3.94, "gap_type": "indirect", "least_direct_gap_eV": 3.98, "sizes_of_the_largest_moments_within_atomic_spheres_μB": {"Fe": 3.48}}, "structure": {"cell": {"a": 5.059, "b": 5.082, "c": 6.343, "alpha": 67.06, "beta": 66.76, "gamma": 60.27}, "sites": [["Ba", "1a", 0, 0, 0], ["Fe", "1h", 0.5, 0.5, 0.5], ["C", "2i", 0.2423, 0.244, 0.2795], ["O", "2i", 0.0418, 0.5645, 0.7279], ["O", "2i", 0.3447, 0.961, 0.2707], ["O", "2i", 0.4347, 0.3444, 0.2753]], "relaxed_in": "r²SCAN+U (U = 2.5 eV on Fe)", "starting_structure": "a calculated one from the Open Quantum Materials Database"}, "ground_state": {"method": "r²SCAN+U", "program": "our DFT code", "energy_above_hull_meV_per_atom": 20, "band_gap_eV": 3.24, "magnetic_order": "antiferromagnetic"}, "repeats": [{"of": "a hybrid functional", "report": ["VASP repeated HSE06 on the ground state's structure, at the same band edges, and found a gap of 3.99 eV. It ran on a coarse k-mesh. Its gap is corrected by the change in our DFT code's from that mesh to a finer one, which is under 0.01 eV and is included in that figure.", "Moments in HSE06: Fe 3.48 (3.47 before) μB, with a net moment of 0.00 μB per formula unit."], "run_times": {"this_calculation": ["Our DFT code, HSE06 single point with band energies (20 atoms, 8 k-points, bands at 2 k-points, spin-polarised): 28 s on 16 vCPUs (AMD EPYC)."]}}], "notes_on_the_results": {"notes": ["The remaining notes are on the crystal's structure and ground state.", "The crystal's relaxation began in space group R-3m with 10 atoms in the primitive cell, and didn't keep that symmetry."]}, "run_times": {"this_property": ["Our DFT code, HSE06 single point with band energies (20 atoms, 24 k-points, bands at 4 k-points, spin-polarised): 46 s on 16 vCPUs (AMD EPYC)."]}}